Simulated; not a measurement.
{"formula": "U2SbN2", "space_group": "I4/mmm", "property": "surface energy and work function", "of": {"face": "(0 0 1)", "termination": "half a plane of Sb, with U at 1.96 Å beneath it as cut"}, "method": {"name": "r²SCAN on a slab", "program": "dft", "known_error": "In our r²SCAN tests on four faces of Fe and Ni, work functions were 0.25 to 1.0 eV too low, and Fe's mean surface energy matched measurement; other magnets' are untested."}, "notes": ["The slab was started in the crystal's magnetic order, and no other was tried at the face.", "Its f electrons can settle in other orbitals than the crystal's, which isn't checked directly. In our tests that moved a metal's surface energy by about 0.1 J/m², and made an oxide's far too high.", "The surface stress is rough: in our test on one face of a metal, it went from 0.8 to 1.9 N/m with the mesh and the thickness.", "The moments are sizes, for each element's outermost atoms, however deep those lie. Each is within a sphere whose radius is about 0.4 of its atom's shortest bond, so a change in that bond at the face changes the value by that alone.", "The cut leaves half of one plane on each side, and a face that ends in a whole plane can have very different values.", "The cut breaks 26.3 U–Sb (3.36 to 3.40 Å) bonds per nm², for the two new faces together.", "The slab is bare and stoichiometric. A learned potential (PET-OMat) chose its cut and starting positions, from which r²SCAN relaxed it. A reconstruction may have been missed, and no other thickness was tried.", "The values leave out spin–orbit coupling.", "The remaining notes are on the crystal's structure and ground state.", "A partly filled 5f shell has several states in r²SCAN, and a calculation can end in one that is up to 0.1 eV per atom above the lowest, with another gap and another ranking of the magnetic orders. In our tests, r²SCAN's volumes for metals with moments on uranium ran from 4% too small to 7% too large. In our tests against measurement, r²SCAN bound U₂N₃ too strongly, by 0.12 to 0.15 eV per atom, though it had UN's formation energy right.", "DFT can miss strong correlation in the 5f bands of uranium, so the real states at the Fermi level may be quite different.", "r²SCAN can give a metal moments that are too large, or that the real one lacks, and can choose the wrong order."], "caution": "The crystal's structure or ground state is in some doubt; see the notes after the results.", "values": {"surface_energy_J_per_m2": 0.99, "work_function_eV": 5.11, "tensile_surface_stress_averaged_over_directions_N_per_m": -0.2, "outer_atoms_move_out_from_slab_middle_A": {"Sb": -0.24}, "moment_within_spheres_of_topmost_atoms_μB": {"U": 1.35}, "their_moment_within_spheres_in_the_crystal_μB": {"U": 1.37}}, "structure": {"cell": {"a": 3.897, "c": 12.39}, "sites": [["U", "4e", 0, 0, 0.3419], ["Sb", "2a", 0, 0, 0], ["N", "4d", 0, 0.5, 0.25]], "relaxed_in": "r²SCAN", "starting_structure": "a measured one from the Crystallography Open Database", "slab": {"atoms": 20, "thickness_A": 12.4, "surface_cell": {"a": 5.47, "b": 5.55, "gamma": 90.0}}}, "ground_state": {"method": "r²SCAN", "program": "dft", "energy_above_hull_meV_per_atom": 0, "magnetic_order": "ferromagnetic"}, "notes_on_the_results": {"notes": ["The remaining notes are on the crystal's structure and ground state.", "The ground state's moments on uranium are the spins alone, without the orbital moments that spin–orbit coupling brings. The real moments on uranium, and their order, may be quite different, and in many such metals they vanish.", "A distortion to a lower symmetry strains the crystal by up to 0.8%, which is averaged out in the structure that is given.", "Spin–orbit coupling takes the ground state's density of states at the Fermi level from 0.47 to 0.67 per eV per atom. So large a change may come from a sharp peak, and is then unreliable."]}, "run_times": {"this_property": ["The learned potential PET-OMat, first guess at the structure, which DFT may not use (5 atoms): 7 s on 4 vCPUs (AMD EPYC).", "The learned potential PET-OMat, screening and relaxations of candidate slabs, 3 runs (at most 96 atoms): from 26 s (1 face) to 2.2 min (12 faces) on 16 vCPUs, summing to 3.2 min.", "r²SCAN relaxation in a fixed cell, 4 runs (spin-polarised, cell with vacuum): from 56 s (20 atoms, 49 k-points, 5 steps) to 3.2 min (30 atoms, 30 k-points, 6 steps) on 16 vCPUs, summing to 7.6 min.", "r²SCAN single point, 8 runs (spin-polarised): from 44 s (10 atoms, 1,100 k-points) to 2.4 min (30 atoms, 56 k-points, cell with vacuum) on 16 vCPUs, summing to 11 min.", "Together these used 5.9 vCPU-hours.", "These runs were for 4 cuts of its faces together."]}}